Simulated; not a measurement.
{"formula": "Fe10O9F11", "space_group": "P1", "property": "magnetic ground state among collinear orders", "method": {"name": "r²SCAN+U (U = 2.5 eV on Fe)", "program": "dft", "known_error": "On oxides and halides with a U in our tests, it told rightly whether a magnet has a net moment or is an antiferromagnet in 158 of 184, missed measured ordered moments by 0.3 μB on average, and gave an order to 10 of 11 that really have none. Its competing phases and elements may have used any of our builds. Put on one zero, their energies agreed within 0.13 meV per atom in nine of ten, but about one magnetic run in fifty ended in another state."}, "notes": ["The moments are spins alone, and a site's is that within a sphere whose radius is about 0.4 of its atom's shortest bond.", "A label such as Fe1 counts that element's sites, in the structure's order.", "In our tests on five chlorides and bromides, the gap in r²SCAN with a U was up to 1.5 eV too narrow. We have tested no fluoride, whose gap may be several eV too narrow."], "caution": "Some of these results are doubtful; see the notes after them.", "structure": {"cell": {"a": 4.664, "b": 4.687, "c": 15.292, "alpha": 90.35, "beta": 90.36, "gamma": 91.61}, "sites": [["Fe", "1a", 0, 0, 0], ["Fe", "1a", -0.0001, 0.0018, 0.8035], ["Fe", "1a", 0.4117, 0.5091, 0.1038], ["Fe", "1a", 0.4124, 0.502, 0.9019], ["Fe", "1a", 0.416, 0.5151, 0.7006], ["Fe", "1a", 0.4393, 0.4749, 0.31], ["Fe", "1a", 0.4655, 0.5005, 0.4948], ["Fe", "1a", 0.9204, 0.9457, 0.6096], ["Fe", "1a", 0.9484, -0.0084, 0.4024], ["Fe", "1a", 0.9899, 0.0144, 0.195], ["O", "1a", 0.1392, 0.7971, 0.7039], ["O", "1a", 0.1532, 0.81, 0.1002], ["O", "1a", 0.1547, 0.8054, 0.9017], ["O", "1a", 0.251, 0.2904, 0.4048], ["O", "1a", 0.262, 0.3104, 0.0022], ["O", "1a", 0.2621, 0.3105, 0.2024], ["O", "1a", 0.2629, 0.3083, 0.8008], ["O", "1a", 0.6304, 0.6693, 0.6036], ["O", "1a", 0.6519, 0.6863, 0.4], ["F", "1a", 0.1444, 0.7817, 0.5118], ["F", "1a", 0.1604, 0.7973, 0.293], ["F", "1a", 0.2274, 0.2798, 0.6036], ["F", "1a", 0.656, 0.7068, 0.0013], ["F", "1a", 0.6523, 0.7051, 0.803], ["F", "1a", 0.6627, 0.7065, 0.1989], ["F", "1a", 0.7399, 0.179, 0.5137], ["F", "1a", 0.7439, 0.1874, 0.705], ["F", "1a", 0.7581, 0.2051, 0.0992], ["F", "1a", 0.7545, 0.1939, 0.291], ["F", "1a", 0.76, 0.2017, 0.9016]], "relaxed_in": "r²SCAN+U (U = 2.5 eV on Fe)", "starting_structure": "a calculated one from the Materials Project"}, "values": {"magnetic_order": "ferrimagnetic", "kind_of_order_is_decided_in_this_method": true, "net_moment_μB_per_formula_unit": 1.0, "magnetisation_T": 0.035, "site_moments_μB": {"Fe1": -3.86, "Fe2": -3.85, "Fe3": 3.86, "Fe4": 3.87, "Fe5": 3.87, "Fe6": 3.89, "Fe7": 3.89, "Fe8": -3.86, "Fe9": -3.34, "Fe10": -3.88, "O1": -0.1, "O2": -0.12, "O3": -0.12, "O4": 0.29, "O5": 0.1, "O6": 0.05, "O7": 0.07, "O9": 0.29, "F1": -0.03, "F2": -0.03, "F3": 0.05, "F4": 0.04, "F5": 0.06, "F6": 0.03, "F8": -0.07, "F9": -0.07, "F11": -0.06}, "list_of_orders": [{"order": "the ground state's order (spins opposed in none of the Fe6–Fe7 pairs at 2.85 Å, none of the Fe1–Fe10 pairs at 3.01 Å, none of the Fe3–Fe6 pairs at 3.18 Å, all of the Fe10–Fe3 pairs at 3.35 Å, all of the Fe6–Fe9 pairs at 3.64 Å, all of the Fe7–Fe9 pairs at 3.65 Å and all of the Fe5–Fe8 pairs at 3.75 Å)", "energy_meV_per_magnetic_atom": -184}, {"order": "spins opposed in none of the Fe6–Fe7 pairs at 2.85 Å, none of the Fe1–Fe10 pairs at 3.01 Å, all of the Fe3–Fe6 pairs at 3.18 Å, all of the Fe10–Fe3 pairs at 3.35 Å, all of the Fe6–Fe9 pairs at 3.64 Å, all of the Fe7–Fe9 pairs at 3.65 Å and all of the Fe5–Fe8 pairs at 3.75 Å", "energy_meV_per_magnetic_atom": -176}, {"order": "spins opposed in none of the Fe6–Fe7 pairs at 2.85 Å, all of the Fe1–Fe10 pairs at 3.01 Å, all of the Fe3–Fe6 pairs at 3.18 Å, none of the Fe10–Fe3 pairs at 3.35 Å, all of the Fe6–Fe9 pairs at 3.64 Å, all of the Fe7–Fe9 pairs at 3.65 Å and all of the Fe5–Fe8 pairs at 3.75 Å", "energy_meV_per_magnetic_atom": -172}, {"order": "parallel spins", "energy_meV_per_magnetic_atom": 0}]}, "ground_state": {"method": "r²SCAN+U", "program": "dft", "energy_above_hull_meV_per_atom": 23}, "notes_on_the_results": {"notes": ["By their coarse meshes of k-points, the list's energies can be several meV off.", "Spins are parallel out to 3.18 Å, and opposed in all of the Fe10–Fe3 pairs at 3.32 Å and in all of the Fe2–Fe4 pairs at 3.34 Å. The pairs that F bridges at over 140° are Fe–F–Fe at 3.83 Å (142°), all opposed.", "This is the lowest state found from 61 collinear starts. The list's distances and energies, per Fe, are from rougher runs with fewer k-points, on the structure relaxed from parallel spins. With the two compared states relaxed and with the full k-points, this state lies 197 meV per Fe below parallel spins. The list leaves out further states, from −169 up.", "The electrons with a U may settle in several states, and this is the lowest that a search found in this cell."]}}